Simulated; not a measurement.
{"formula": "Mg4Pd5Ga", "space_group": "P4/mmm", "property": "electric field gradients and quadrupole couplings", "method": {"name": "r²SCAN", "program": "our DFT code", "known_error": "In our tests on 74 crystals, 83 quadrupole couplings of various elements lay typically 10% from the measured ones, and within 25% four times in five, though small ones can be far off."}, "notes": ["The gradients are for atoms at rest. Vzz is the tensor's principal value of largest size. A coupling is the size of eQVzz/h, for the isotope's tabulated quadrupole moment Q (Stone, IAEA, INDC(NDS)-0833, 2021). A site's number counts its element's sites in the structure's order."], "caution": "Some of these results are doubtful; see the notes after them.", "structure": {"cell": {"a": 3.078, "c": 16.317}, "sites": [["Mg", "2g", 0, 0, 0.1019], ["Mg", "2g", 0, 0, 0.3043], ["Pd", "1c", 0.5, 0.5, 0], ["Pd", "2h", 0.5, 0.5, 0.2037], ["Pd", "2h", 0.5, 0.5, 0.4102], ["Ga", "1b", 0, 0, 0.5]], "relaxed_in": "r²SCAN", "starting_structure": "a calculated one from the Alexandria database"}, "values": {"sites": {"Mg1": {"Vzz_1e21_V_per_m2": -0.45, "asymmetry": 0.0, "isotope": "25Mg", "quadrupole_coupling_size_MHz": 2.15, "highest_NQR_line_MHz": 0.644}, "Mg2": {"Vzz_1e21_V_per_m2": -0.09, "asymmetry": 0.0, "isotope": "25Mg", "quadrupole_coupling_size_MHz": 0.419, "highest_NQR_line_MHz": 0.126}, "Pd1": {"Vzz_1e21_V_per_m2": 2.39, "asymmetry": 0.0, "isotope": "105Pd", "quadrupole_coupling_size_MHz": 38.1, "highest_NQR_line_MHz": 11.4}, "Pd2": {"Vzz_1e21_V_per_m2": 2.74, "asymmetry": 0.0, "isotope": "105Pd", "quadrupole_coupling_size_MHz": 43.8, "highest_NQR_line_MHz": 13.1}, "Pd3": {"Vzz_1e21_V_per_m2": 0.07, "asymmetry": 0.0, "isotope": "105Pd", "quadrupole_coupling_size_MHz": 1.05, "highest_NQR_line_MHz": 0.315}, "Ga": {"Vzz_1e21_V_per_m2": -1.52, "asymmetry": 0.0, "Vzz_axis": "along c", "isotope": "69Ga", "quadrupole_coupling_size_MHz": 6.3, "highest_NQR_line_MHz": 3.15}}}, "ground_state": {"method": "r²SCAN", "program": "our DFT code", "energy_above_hull_meV_per_atom": 15, "magnetic_order": "none"}, "notes_on_the_results": {"notes": ["By Löwdin's projections, Ga's p orbital along the axis of Vzz holds 0.93 electrons, and the two across it 0.76 each on average. These counts move charge from anions to cations, so they compare only between sites with like neighbours, and to about 0.03 electron. In our tests an imbalance of under 0.2 electron followed the gradient poorly.", "The gradient at Pd1, Pd2 and Pd3 is what is left of large parts that cancel. In our repeats of gradients over 0.3 × 10²¹ V/m² that passed our other checks, our DFT code's and VASP's sizes differed by over a quarter at 3 of 36 sites of Pd and 12 of 55 of Pt.", "At Mg1, Mg2, Pd1, Pd2 and Pd3, a coarser mesh of k-points may change the gradient by up to a quarter, or by 0.04 × 10²¹ V/m² where it is small."]}, "run_times": {"this_property": ["Our DFT code, r²SCAN single point with electric field gradients, 2 runs (10 atoms): 12 s (1,350 k-points) and 20 s (2,646 k-points) on 16 vCPUs (AMD EPYC).", "Our DFT code, r²SCAN single point (10 atoms, 576 k-points): 24 s on 4 vCPUs (AMD EPYC).", "Together these used 10 vCPU-minutes."]}}